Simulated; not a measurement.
{"formula": "SrCrO4", "space_group": "P2_1/c", "property": "relaxed structure and ground state", "method": {"name": "optB86b-vdW", "program": "VASP 6.6.1", "in_general": "The crystal is relaxed with density functional theory in VASP, a plane-wave PAW code, using optB86b-vdW, a nonlocal van der Waals functional, with spin. DFT starts from a learned potential's guess (PET-MAD or PET-OMat) where that lies near the starting structure, and from the starting structure too where the guess goes far. A few collinear magnetic orders are tried wherever a moment survives, and the relaxation keeps the starting symmetry unless such an order lowers it. All this is at 0 K, for perfectly ordered crystals, without zero-point energy, spin–orbit coupling or a Hubbard U. VASP gives the energies, forces and stresses, and our own optimiser moves the atoms and the cell, with the stress corrected for the finite cutoff."}, "values": {"volume_Å3_per_atom": 14.27, "density_g_per_cm3": 3.95, "formation_energy_eV_per_atom": -2.579, "band_gap_eV": 2.75, "least_direct_gap_eV": 2.79, "magnetic_order": "none"}, "structure": {"cell": {"a": 6.727, "b": 7.39, "c": 8.596, "beta": 126.71}, "sites": [["Sr", "4e", 0.1679, 0.1584, 0.2714], ["Cr", "4e", 0.3143, 0.6656, 0.198], ["O", "4e", 0.1216, 0.6596, 0.6201], ["O", "4e", 0.2014, 0.5043, 0.2583], ["O", "4e", 0.3312, 0.6019, 0.023], ["O", "4e", 0.4015, 0.2205, 0.1192]], "relaxed_in": "optB86b-vdW", "starting_structure": "a measured one from the Crystallography Open Database", "before_relaxation": {"space_group": "P2_1/c", "cell": {"a": 6.741, "b": 7.375, "c": 8.591, "beta": 126.77}, "sites": [["Sr", "4e", 0.1699, 0.159, 0.2719], ["Cr", "4e", 0.3108, 0.6649, 0.1977], ["O", "4e", 0.1177, 0.6627, 0.6201], ["O", "4e", 0.2022, 0.5055, 0.2584], ["O", "4e", 0.3275, 0.6012, 0.0256], ["O", "4e", 0.4105, 0.2179, 0.1224]]}}, "measured": ["Measured at an unlisted temperature: a = 6.741 Å, b = 7.375 Å, c = 8.591 Å and β = 126.77° (Effenberger and Pertlik, Zeitschrift für Kristallographie, 1986; COD 9014695). The relaxed volume is 0.1% larger. In the measured cell, the relaxed fractional coordinates put every atom within 0.06 Å of its measured place."], "notes_on_the_results": {"notes": ["Relaxed SrCrO₄: space group P2_1/c, 24 atoms in the primitive cell, 14.27 Å³ per atom, 3.95 g/cm³", "Neighbours: Sr has 9 O at 2.57 to 2.94 Å [1 more O at 3.26 Å]. Cr has 4 O (2 at 1.64, 1 at 1.65 and 1 at 1.66 Å) [CrO₄ tetrahedron, angles 106 to 112°]. O1 has 1 Cr at 1.66 Å and 3 Sr (1 at 2.61, 1 at 2.70 and 1 at 2.94 Å). O2 has 1 Cr at 1.65 Å and 2 Sr at 2.58 and 2.60 Å. O3 has 1 Cr at 1.64 Å and 2 Sr at 2.60 and 2.74 Å. O4 has 1 Cr at 1.64 Å and 2 Sr at 2.57 and 2.62 Å. The shortest Sr–Cr distance is 3.33 Å.", "Formation energy: −2.579 eV per atom, from fcc Sr (space group Fm-3m), antiferromagnetic bcc Cr (space group Im-3m) and O₂ molecules.", "Magnetism: no moments survive from a start with parallel spins.", "Band gap (optB86b-vdW): 2.75 eV, indirect, from the zone-boundary point k = (0.5, 0, 0) to a point near k = (0.1, 0.17, 0.13). The least direct gap is 2.79 eV, at a point near k = (0.5, 0.09, 0). Here k is in the reciprocal axes of the conventional cell."]}, "run_times": {"this_calculation": ["The learned potential PET-OMat, first guess at the structure, which DFT may not use (24 atoms): 11 s on 4 vCPUs (AMD EPYC).", "VASP, optB86b-vdW single point, 2 runs (24 atoms): 1.8 min (16 k-points, spin-polarised, light settings) and 4.7 min (60 k-points) on 32 vCPUs (AMD EPYC).", "The learned potential PET-OMat, finite-difference Hessian to precondition DFT's relaxation (24 atoms): 12 s on 4 vCPUs (AMD EPYC).", "VASP, optB86b-vdW relaxation (24 atoms, 16 k-points, 4 steps): 6.4 min on 32 vCPUs (AMD EPYC).", "VASP, optB86b-vdW single point with band energies (24 atoms, 36 k-points, bands at 143 k-points): 13 min on 32 vCPUs (AMD EPYC).", "Together these used 14 vCPU-hours."]}}